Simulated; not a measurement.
{"formula": "LaPtGa3", "space_group": "I-4m2", "property": "optical response and colour of a metal", "method": {"name": "r²SCAN", "program": "dft", "known_error": "In our tests on 21 metals, its reflectance near 633 nm missed the measured one by 4 percentage points in the median, but by 19 to 28 in copper, TiN and AuAl₂, and in an earlier test by 38 in VN."}, "notes": ["The spectrum is that of independent particles, without local fields or spin–orbit coupling. The free electrons' damping isn't calculated, but taken as 0.1 eV. The transitions between bands are smeared by 0.1 eV, and their lifetimes, which would smooth peaks and dips, are left out.", "A reflectance is a flat surface's at normal incidence, and the colour is that of its mirror reflection in daylight. They and ε are means over polarisations. The film is free-standing and has that mean ε, and the sunlight is AM1.5G. The sphere is far smaller than the wavelength, and a value for a range is a mean over photon energy.", "r²SCAN misplaces the f levels of La, so the transitions from or to them are unreliable.", "The lowest plasmon is taken as the first energy at which ε₁ rises through zero with an ε₂ under 2, or under 5 if that zero is sharp. The strongest peak of energy loss can lie far higher. Over 8 eV ε₁ often grazes zero, so the plasmon can be many eV wide, and another zero could have counted. Its energy hasn't been tested against measurement."], "structure": {"cell": {"a": 4.298, "c": 10.621}, "sites": [["La", "2a", 0, 0, 0], ["Pt", "2c", 0, 0.5, 0.25], ["Ga", "2d", 0, 0.5, 0.75], ["Ga", "4e", 0, 0, 0.3812]], "relaxed_in": "r²SCAN", "starting_structure": "a calculated one from the Materials Project"}, "values": {"unscreened_plasma_energy_of_free_electrons_eV": 4.94, "least_unscreened_plasma_energy_over_polarisations_eV": 4.89, "polarisation_of_plasmon_and_onset": "none, as they are those of the mean ε", "lowest_plasmon_eV": 13.79, "interband_onset_eV": null, "reflectance_percent": {"450 nm": 53, "550 nm": 54, "633 nm": 51, "650 nm": 52}, "permittivity_at_633_nm": {"ε1": 1.7, "ε2": 19}, "interband_ε2": {"0.5 eV": 51, "0.75 eV": 37, "1 eV": 30, "1.25 eV": 20, "1.5 eV": 19, "2 eV": 19, "3 eV": 12, "5 eV": 8.8}, "colour_CIELAB": {"L*": 78, "a*": -3, "b*": 1, "C*": 3}, "sunlight_absorbed_by_an_opaque_piece_percent": 42, "daylight_through_a_10_nm_film_percent": 22, "width_of_hyperbolic_range_eV": 0.0, "absorption_of_a_small_sphere_in_water_um2_per_um3": {"400 to 700 nm": 16, "700 to 1350 nm": 6.6}, "mean_interband_ε2_from_800_to_2500_nm": 30}, "ground_state": {"method": "r²SCAN", "program": "dft", "energy_above_hull_meV_per_atom": 92, "magnetic_order": "none"}, "notes_on_the_results": {"notes": ["The free electrons' plasma energy is 4.94 eV (4.9 across c and 5.0 along c). The mean ε₁ first rises through zero at 1.69 eV, but with an ε₂ of 19 that is too damped to count as a plasmon. The lowest zero that is sharp, or has little loss, is the plasmon at 13.79 eV.", "Up to 8 eV, the mean ε₂ of the transitions between bands has local peaks of 54 at 0.4 eV and 12 at 3.9 eV. It is already over 1 at 0.3 eV, the lowest energy that is looked at, so no onset is given. A clear window, in which it stays under 1 just above the plasmon, is looked for only where the plasmon lies under 5 eV.", "At 633 nm, depending on the polarisation, it reflects 53% across c and 49% along c, a contrast of 3 points by the unrounded values.", "The absorption of a small sphere of it in water has no strong, clear peak between 0.5 and 5 eV, but rises to 58 μm² per μm³ by 5 eV. The sphere's plasmon needs ε₁ near −3.5 and a small ε₂.", "From 2.25 eV to 3.51 eV, ε₁ is negative for one polarisation and positive for another, and that is the widest of several such stretches. But to count as hyperbolic it has to be larger in size than ε₂ in both, and no such range is 0.05 eV wide. Within that stretch it comes nearest at 3.27 eV, where ε is −2.3 + 9.8i across c and 2.3 + 9.8i along c.", "The remaining notes are on the crystal's structure and ground state.", "The crystal lies 92 meV per atom above another structure of this formula, one built by analogy in space group Cmcm."]}, "run_times": {"this_property": ["r²SCAN single point with independent-particle optics (5 atoms, 576 k-points, 81 bands, k·p interpolation between the k-points): 47 s on 4 vCPUs (AMD EPYC)."]}}